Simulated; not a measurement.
{"formula": "Li2MnI5", "space_group": "Cm", "property": "effective masses", "method": {"name": "r²SCAN+U+rVV10 without spin–orbit coupling or phonons, as the bare bands' conductivity masses, averaged over each edge's carriers at 300 K", "program": "The DFT code and BoltzTraP2 26.3.1", "known_error": "We have no test on magnets, whose masses depend strongly on the functional and the U."}, "notes": ["A carrier's mass is the harmonic mean over directions.", "The distance to the next band is the least at one k-point, among the states within 0.1 eV of the edge.", "The moments are held in their order, which a real crystal may have lost at 300 K. Another order, even of nearly the same energy, can halve or double a heavy mass.", "These masses can depend strongly on the U, and with the same U two codes differed by a quarter in one of our tests. Real carriers in such a crystal may hop as small polarons, which are left out.", "The remaining notes are on the crystal's structure and ground state.", "In our tests on five chlorides and bromides, the gap in r²SCAN with a U was up to 1.5 eV too narrow.", "With spin–orbit coupling a gap in r²SCAN+U+rVV10 is usually too narrow, so it needn't be nearer the real one than the gap without.", "r²SCAN+U+rVV10 can choose the wrong magnetic order, or give one to a crystal that really has none."], "caution": "Some of these results are doubtful; see the notes after them.", "values": {"electron_mass_mₑ": 0.53, "electron_masses_by_direction_mₑ": {"normal to the bc plane": 0.19, "along b": 3.4, "along c": 25}, "electron_density_of_states_mass_mₑ": 2.6, "effective_density_of_conduction_states_at_300_K_per_cm3": 1.1e+20, "distance_to_the_next_conduction_band_of_its_spin_eV": 2.88, "hole_mass_mₑ": 1.1, "hole_masses_by_direction_mₑ": {"at 18° from a": 0.84, "along b": 0.94, "at 18° from the normal to the ab plane": 1.9}, "hole_density_of_states_mass_mₑ": 1.1, "effective_density_of_valence_states_at_300_K_per_cm3": 3e+19, "distance_to_the_next_valence_band_of_its_spin_eV": 0.06}, "structure": {"cell": {"a": 11.365, "b": 9.051, "c": 6.687, "beta": 127.42}, "sites": [["Li", "4b", 0, 0.2087, 0], ["Mn", "2a", 0.1983, 0, 0.8025], ["I", "2a", 0.1909, 0, 0.374], ["I", "2a", 0.4976, 0, 0.1609], ["I", "2a", 0.906, 0, 0.5978], ["I", "4b", 0.2027, 0.2956, 0.8733]], "relaxed_in": "r²SCAN+U+rVV10 (U = 1.7 eV on Mn)", "starting_structure": "a calculated one from the Alexandria database"}, "ground_state": {"method": "r²SCAN+U+rVV10", "program": "dft", "energy_above_hull_meV_per_atom": 100, "magnetic_order": "antiferromagnetic", "kind_of_order_is_decided_in_this_method": false}, "notes_on_the_results": {"notes": ["Spin–orbit coupling, which is left out, takes much of r²SCAN+U+rVV10's gap, so the real masses may be far from these, and even several times lighter.", "The gap of these bands, 0.13 eV, is well under HSE06's, 0.58, so a light band's mass is probably too light.", "The real crystal may be a metal, without these band edges.", "The magnetic cell is twice as large as the crystal's primitive cell. That folds the bands, so the next band can be the same one, brought from another wavevector.", "The remaining notes are on the crystal's structure and ground state.", "The magnetic order is undecided, since the lowest states are too close to rank with confidence."]}, "run_times": {"this_property": ["r²SCAN+U+rVV10 single point with band energies, 6 runs (16 atoms, 180 k-points, spin-polarised): from 1.7 min (bands at 1 k-point) to 5.6 min (bands at 320 k-points) on 16 vCPUs (Intel Xeon), summing to 22 min.", "BoltzTraP2, band interpolation and Boltzmann transport (16 atoms, 12 bands, 569 irreducible k-points): 5 s on 4 vCPUs (AMD EPYC).", "Together these used 5.9 vCPU-hours."]}}